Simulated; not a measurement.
{"formula": "Cs2AgCdCl5", "space_group": "Cmc2_1", "property": "orbital make-up of the electronic states", "method": {"name": "r²SCAN+rVV10, with Löwdin's projections of the states", "program": "our DFT code", "known_error": "In our tests on 61 crystals, our DFT code and VASP agreed within 0.05 eV on a centre and 1 point on a share nine times in ten, but another choice of orbitals often changes a share by 10 to 60% of itself, and typically moves a centre by 0.1 eV, or by 0.3 for an early metal's d and 0.7 for a metal's p."}, "notes": ["Our DFT code projects the states on free atoms' orbitals, made orthogonal by Löwdin's method, and our own script averages over energy, so counts and shares are approximate.", "A shell's centre is the mean energy of the middle 80% of its filled states, over all its element's atoms, and its marks are the means around their 10% and 90% points. Its count includes its share of the bonds, so a formally empty shell has one too.", "In our tests against measurement (in arXiv:1505.05245 and arXiv:2007.11150), r²SCAN put the d states of Zn and Cd 1.6 to 3.2 eV too high.", "Energies are from the valence-band top, and states are counted down to −12 eV, or −17 for Cs 5p, Cd 4d and Cl 3p. A shell may have gaps between its marks, so its centre is a mean and needn't be a level. Weight in a distant band can pull a mark far out, and the centre too.", "The shares of the highest filled and the lowest empty state are means over any states that are degenerate with them. Those within 0.3 eV can differ, since a flatter band nearby can outweigh that state.", "The empty d shell of Cs isn't projected on, so the other atoms' shares take in part of that weight.", "These states are calculated without spin–orbit coupling, which would split Cs 5p.", "The remaining notes are on the crystal's structure and ground state.", "r²SCAN+rVV10 puts Cu's and Ag's filled d levels too high, so such a compound's gap is typically 1 to 2 eV too narrow, and can close."], "caution": "Some of these results are doubtful; see the notes after them.", "values": {"filled_shells": {"Cs 5p": {"electrons_per_atom": 6.0, "centre_eV": -6.93, "lower_mark_eV": -7.3, "upper_mark_eV": -6.4}, "Ag 4d": {"electrons_per_atom": 9.9, "centre_eV": -1.76, "lower_mark_eV": -3.4, "upper_mark_eV": -0.5}, "Cd 4d": {"electrons_per_atom": 10.0, "centre_eV": -7.57, "lower_mark_eV": -7.7, "upper_mark_eV": -7.2}, "Cl 3p": {"electrons_per_atom": 5.7, "centre_eV": -2.23, "lower_mark_eV": -3.8, "upper_mark_eV": -1.0}}, "shares_within_0.3_eV_of_the_valence_band_top_percent": {"Ag 4d": 50, "Cl 3p": 48, "the rest": 2}, "shares_within_0.3_eV_of_the_conduction_band_bottom_percent": {"Cl 3p": 13, "Ag 4d": 1, "the rest": 86}, "shares_of_the_highest_filled_state_percent": {"Cl 3p": 51, "Ag 4d": 48, "the rest": 1}, "shares_of_the_lowest_empty_state_percent": {"Cl 3p": 11, "Ag 4d": 1, "the rest": 89}}, "structure": {"cell": {"a": 4.166, "b": 19.538, "c": 13.625}, "sites": [["Cs", "4a", 0, 0.1136, 0], ["Cs", "4a", 0, 0.1359, 0.3847], ["Ag", "4a", 0, 0.4492, 0.2452], ["Cd", "4a", 0, 0.2076, 0.6755], ["Cl", "4a", 0, 0.0747, 0.6406], ["Cl", "4a", 0, 0.2854, 0.0503], ["Cl", "4a", 0, 0.3093, 0.3063], ["Cl", "4a", 0, 0.337, 0.69], ["Cl", "4a", 0, 0.5038, 0.407]], "relaxed_in": "r²SCAN+rVV10", "starting_structure": "a calculated one from the Alexandria database"}, "ground_state": {"method": "r²SCAN+rVV10", "program": "our DFT code", "energy_above_hull_meV_per_atom": 48, "magnetic_order": "none"}, "notes_on_the_results": {"notes": ["The highest energy at which Cs 5p holds most of the states is −6.44 eV, and the next band begins 1.95 eV above that.", "The rest of the states lies in shells that aren't named, such as most elements' outer s, or in no orbital, as between the atoms. At the conduction-band bottom it is so large that the named shells are a poor description. Most metals' empty p shells aren't projected on, so their neighbours' counts and shares take in part of that weight."]}, "run_times": {"this_property": ["Our DFT code, r²SCAN+rVV10 single point with density of states (18 atoms, 108 k-points, 784-point k-mesh for the density of states): 4.2 min on 16 vCPUs (Intel Xeon)."]}}